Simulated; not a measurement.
{"formula": "AgNb(AsO4)2", "space_group": "P-3m1", "property": "dielectric response", "method": {"name": "r²SCAN perturbation theory, at 0 K", "program": "dft"}, "notes": ["The indices and the reflectance, at normal incidence, hold well below the gap and above the vibrations, and the polarisability is by Clausius and Mossotti's relation. A single permittivity is a mean over directions, and the single index and the reflectance follow from the mean electronic permittivity. The principal indices are listed lowest first, and the birefringence is their spread.", "Tensors have x along a and y in the plane of a and b, and a Born tensor is that of the atom at its site's listed position, with a row for each direction of the field. An element's sites are numbered in the structure's order.", "The listed frequencies are harmonic, at Γ and transverse, with each degenerate set given once, and a negative one is imaginary. Stability away from Γ wasn't calculated.", "The remaining notes are on the crystal's structure and ground state.", "r²SCAN puts Cu's and Ag's filled d levels too high, so such a compound's gap is typically 0.8 to 1.5 eV too narrow, and can close."], "structure": {"cell": {"a": 5.413, "c": 6.581}, "sites": [["Ag", "1a", 0, 0, 0], ["Nb", "1b", 0, 0, 0.5], ["As", "2d", "1/3", "2/3", 0.2162], ["O", "2d", "1/3", "2/3", 0.9692], ["O", "6i", 0.1675, 0.8325, 0.3223]], "relaxed_in": "r²SCAN", "starting_structure": "a calculated one from the Alexandria database"}, "values": {"static_permittivity": null, "electronic_permittivity": 4.02, "ionic_permittivity": null, "refractive_index": 2.01, "principal_refractive_indices": [1.996, 2.01, 2.01], "birefringence": 0.014, "reflectance_below_the_gap": 0.112, "electronic_polarisability_Å3_per_formula_unit": 20.0, "static_permittivity_tensor": null, "electronic_permittivity_tensor": [[4.04, 0, 0], [0, 4.04, 0], [0, 0, 3.98]], "born_charges_e": [{"site": "Ag", "mean": 1.43, "tensor": [[1.34, 0, 0], [0, 1.34, 0], [0, 0, 1.61]]}, {"site": "Nb", "mean": 7.67, "tensor": [[7.73, 0, 0], [0, 7.73, 0], [0, 0, 7.54]]}, {"site": "As", "mean": 4.81, "tensor": [[5.19, 0, 0], [0, 5.19, 0], [0, 0, 4.03]]}, {"site": "O1", "mean": -1.58, "tensor": [[-1.49, 0, 0], [0, -1.49, 0], [0, 0, -1.76]]}, {"site": "O2", "mean": -2.59, "tensor": [[-3.57, 1.42, 1.67], [1.42, -1.92, -0.97], [1.15, -0.67, -2.28]]}], "infrared_active_frequencies_cm-1": [-11, 109, 114, 255, 287, 322, 335, 398, 725, 903, 951], "permittivity_that_each_adds": null, "other_optical_frequencies_cm-1": [-56, -9, 169, 198, 221, 343, 376, 426, 759, 940, 1028], "highest_polar_longitudinal_frequency_cm-1": 1015}, "ground_state": {"method": "r²SCAN", "program": "dft", "energy_above_hull_meV_per_atom": 74, "magnetic_order": "none"}, "notes_on_the_results": {"notes": ["The static permittivity is too unsure to count as a result. A vibration at Γ is imaginary, at 56i cm⁻¹, so in r²SCAN the crystal would distort, unless zero-point motion or heat holds it. The ions' response holds only at a minimum. Moving the atoms along the vibration at 56i cm⁻¹ would lower the space group to C2/m, or further, depending on how its components are combined. From the electrons and the real vibrations alone, the static permittivity would be 23.0 in the plane of a and b and 10.4 along c, with a mean of 18.8. That leaves out a polar vibration that came out imaginary or at zero, so a real crystal's value may be far higher for a field along that vibration's dipole.", "The lowest optical vibration's kinetic energy is 95% O, and the highest one's 94% O.", "By site, the lowest vibration's kinetic energy is 87% O2.", "The structure's symmetry forbids piezoelectricity."], "on_the_method": {"known_error": "In our tests against measurements, in r²SCAN, electronic permittivities under 5, in transition metals' compounds, were typically 10% off (4 crystals)."}}, "run_times": {"this_property": ["r²SCAN DFPT Γ-point phonons, permittivity and Born charges with their ground state (12 atoms, 100 k-points, further k-points of its own for the field's response): 39 s on 16 vCPUs (Intel Xeon)."]}}